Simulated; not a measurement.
{"formula": "Na2LiGaP2", "space_group": "Ibam", "property": "band gap", "method": {"name": "HSE06, without phonons or spin–orbit coupling, but for the values that name the coupling", "program": "dft", "known_error": "In our tests on 150 semiconductors to which it gave 1 to 4 eV, HSE06 missed the measured gap by 0.3 eV on average, and was up to about 1 eV too narrow in ionic ones."}, "notes": ["Coordinates of k are in the reciprocal axes of the conventional cell."], "values": {"band_gap_eV": 1.71, "gap_type": "indirect", "valence_top_at": "Γ", "conduction_bottom_at": "zone-boundary point k = (0, 1, 0)", "least_direct_gap_eV": 1.93, "least_direct_gap_at": "zone-boundary point k = (0, 1, 0)", "band_gap_with_spin_orbit_eV": 1.71}, "structure": {"cell": {"a": 5.706, "b": 13.435, "c": 5.992}, "sites": [["Na", "8j", 0.234, 0.1775, 0], ["Li", "4a", 0, 0, 0.25], ["Ga", "4b", 0.5, 0, 0.25], ["P", "8j", 0.2276, 0.3963, 0]], "relaxed_in": "r²SCAN", "starting_structure": "a calculated one, made by putting other elements into a structure from the Materials Project or the Crystallography Open Database and relaxing it with the learned potential PET-OMat"}, "ground_state": {"method": "r²SCAN", "program": "dft", "energy_above_hull_meV_per_atom": 22, "band_gap_eV": 1.28, "magnetic_order": "none"}, "notes_on_the_results": {"notes": ["Spin–orbit coupling doesn't change the gap in r²SCAN on this structure, and so is taken not to change HSE06's.", "The remaining notes are on the crystal's structure and ground state.", "The crystal lies 22 meV per atom above another structure of this formula, one from OQMD in space group Cmce."]}, "run_times": {"this_property": ["HSE06 single point with band energies (12 atoms, 64 k-points, bands at 1 k-point): 19 s on 16 vCPUs (Intel Xeon).", "r²SCAN+SOC single point with band energies (12 atoms, 48 k-points, with a search for the band edges over many further k-points): 8 s on 16 vCPUs (AMD EPYC).", "Together these used 7.2 vCPU-minutes.", "Of these, the runs added for a study of the band edges with spin–orbit coupling (methods run: r²SCAN+SOC) used 2.1 vCPU-minutes.", "A calculation may also rest on runs that weren't added for it."]}}